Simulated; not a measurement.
{"formula": "WMo3Te4S4", "space_group": "P-6m2", "property": "optical response and colour of a metal", "method": {"name": "r²SCAN+rVV10", "program": "dft", "known_error": "In our tests on 21 metals, its reflectance near 633 nm missed the measured one by 4 percentage points in the median, but by 19 to 28 in copper, TiN and AuAl₂, and in an earlier test by 38 in VN."}, "notes": ["The spectrum is that of independent particles, without local fields or spin–orbit coupling. The free electrons' damping isn't calculated, but taken as 0.1 eV. The transitions between bands are smeared by 0.1 eV, and their lifetimes, which would smooth peaks and dips, are left out.", "A reflectance is a flat surface's at normal incidence, and the colour is that of its mirror reflection in daylight. They and ε are means over polarisations. The film is free-standing and has that mean ε, and the sunlight is AM1.5G. The sphere is far smaller than the wavelength, and a value for a range is a mean over photon energy. The dip is the lowest clear local minimum from 390 to 750 nm, and its place is only rough.", "Local fields would change ε most for light polarised perpendicular to its layers."], "caution": "Some of these results are doubtful; see the notes after them.", "values": {"unscreened_plasma_energy_of_free_electrons_eV": null, "polarisation_of_plasmon_and_onset": "none, as they are those of the mean ε", "lowest_plasmon_eV": null, "interband_onset_eV": 1.04, "reflectance_percent": {"450 nm": 42, "550 nm": 41, "633 nm": 43, "650 nm": 44}, "permittivity_at_633_nm": {"ε1": 16, "ε2": 13}, "dip_in_reflectance": {"wavelength_nm": 420, "reflectance_percent": 40}, "interband_ε2": {"0.5 eV": 0.06, "0.75 eV": 0.15, "1 eV": 0.39, "1.25 eV": 4.9, "1.5 eV": 6.6, "2 eV": 13, "3 eV": 12, "5 eV": 13}, "colour_CIELAB": {"L*": 71, "a*": 2, "b*": 0, "C*": 2}, "sunlight_absorbed_by_an_opaque_piece_percent": 59, "daylight_through_a_10_nm_film_percent": 30, "width_of_hyperbolic_range_eV": 0.0, "absorption_of_a_small_sphere_in_water_um2_per_um3": {"400 to 700 nm": 6.9, "700 to 1350 nm": 1.0}, "mean_interband_ε2_from_800_to_2500_nm": 2.4}, "structure": {"cell": {"a": 3.338, "c": 26.747}, "sites": [["W", "1a", 0, 0, 0], ["Mo", "1b", 0, 0, 0.5], ["Mo", "2h", "1/3", "2/3", 0.2507], ["Te", "2g", 0, 0, 0.1806], ["Te", "2g", 0, 0, 0.3208], ["S", "2h", "1/3", "2/3", 0.0564], ["S", "2h", "1/3", "2/3", 0.4437]], "relaxed_in": "r²SCAN+rVV10", "starting_structure": "a calculated one from the Alexandria database"}, "ground_state": {"method": "r²SCAN+rVV10", "program": "dft", "energy_above_hull_meV_per_atom": 87, "magnetic_order": "none"}, "notes_on_the_results": {"notes": ["In this method it is a semimetal, whose few free carriers depend on how the Fermi level is smeared. Their plasma energy comes out about 0.7 eV (0.9 across c and 0.0 along c), which is too rough to count as a value, and the plasmon gets none either.", "Up to 8 eV, the mean ε₂ of the transitions between bands has local peaks of 16 at 3.8 eV and 15 at 4.6 eV. It first reaches 1 at 1.04 eV.", "At 633 nm, by axis, ε is 17 + 18i across c and 14 + 3.9i along c. Depending on the polarisation, it reflects 48% across c and 34% along c, a contrast of 13 points by the unrounded values.", "The absorption of a small sphere of it in water has no strong, clear peak between 0.5 and 5 eV, but rises to 38 μm² per μm³ by 5 eV. The sphere's plasmon needs ε₁ near −3.5 and a small ε₂.", "From 5.45 eV to 8 eV, the highest that is looked at, ε₁ is negative for one polarisation and positive for another, and that is the widest of several such stretches. But to count as hyperbolic it has to be larger in size than ε₂ in both, and no such range is 0.05 eV wide. Within that stretch it comes nearest at 7.24 eV, where ε is −1.6 + 4.4i across c and 3.0 + 6.7i along c.", "The remaining notes are on the crystal's structure and ground state.", "The ground state's bands, in r²SCAN+rVV10, touch or overlap only slightly, and that functional can close a real gap.", "Spin–orbit coupling takes the ground state's density of states at the Fermi level from 0.10 to 0.12 per eV per atom."]}, "run_times": {"this_property": ["r²SCAN+rVV10 single point with independent-particle optics (12 atoms, 338 k-points, 166 bands, k·p interpolation between the k-points): 2.9 min on 4 vCPUs (AMD EPYC)."]}}